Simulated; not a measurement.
{"formula": "BaLaCuSeS2", "space_group": "Cmcm", "property": "effective masses", "method": {"name": "r²SCAN+rVV10 without spin–orbit coupling or phonons, as the bare bands' conductivity masses, averaged over each edge's carriers at 300 K", "program": "The DFT code and BoltzTraP2 26.3.1", "known_error": "In our tests against HSE06 with spin–orbit coupling, r²SCAN's mean masses were 8% off for the electrons of 12 semiconductors and 13% off for the holes of nine, which were mostly too light."}, "notes": ["A carrier's mass is the harmonic mean over directions.", "The distance to the next band is the least at one k-point, among the states within 0.1 eV of the edge.", "Coordinates of k are in the reciprocal axes of the conventional cell.", "The remaining notes are on the crystal's structure and ground state.", "r²SCAN+rVV10 puts Cu's and Ag's filled d levels too high, so such a compound's gap is typically 0.6 to 1.1 eV too narrow, and can close."], "structure": {"cell": {"a": 4.173, "b": 13.638, "c": 11.053}, "sites": [["Ba", "4c", 0, 0.2444, 0.25], ["La", "4a", 0, 0, 0], ["Cu", "4c", 0, 0.5321, 0.25], ["Se", "4c", 0, 0.9252, 0.25], ["S", "8f", 0, 0.3683, 0.5791]], "relaxed_in": "r²SCAN+rVV10", "starting_structure": "a calculated one from the Open Quantum Materials Database"}, "values": {"electron_mass_mₑ": 0.7, "electron_masses_by_direction_mₑ": {"along a": 0.42, "along c": 1.0, "along b": 1.1}, "electron_density_of_states_mass_mₑ": 0.78, "effective_density_of_conduction_states_at_300_K_per_cm3": 1.7e+19, "conduction_bottom_at": "zone-boundary point k = (0, 1, 0)", "distance_to_the_next_conduction_band_eV": 0.45, "hole_mass_mₑ": 1.3, "hole_masses_by_direction_mₑ": {"along a": 0.68, "along c": 1.9, "along b": 3.3}, "hole_density_of_states_mass_mₑ": 1.4, "effective_density_of_valence_states_at_300_K_per_cm3": 4.3e+19, "valence_top_at": "Γ", "distance_to_the_next_valence_band_eV": 0.02}, "ground_state": {"method": "r²SCAN+rVV10", "program": "dft", "energy_above_hull_meV_per_atom": 27, "magnetic_order": "none"}, "run_times": {"this_property": ["r²SCAN+rVV10 single point with band energies, 5 runs (12 atoms, 40 k-points): from 11 s (bands at 42 k-points) to 23 s (bands at 320 k-points) on 16 vCPUs (AMD EPYC), summing to 94 s.", "r²SCAN+rVV10 single point with band energies (12 atoms, 40 k-points, bands at 18 k-points): 20 s on 4 vCPUs (AMD EPYC).", "BoltzTraP2, band interpolation and Boltzmann transport (12 atoms, 8 bands, 383 irreducible k-points): 11 s on 4 vCPUs (Intel Xeon).", "Together these used 27 vCPU-minutes."]}}